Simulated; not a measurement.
{"material": "amorphous SiO₂/largely crystalline HfO₂ with an oxide layer of 75% Na and 25% Ta", "family": "dipole layers between amorphous silica and largely crystalline hafnia", "design": {"dopant": "Na", "codopant": "Ta", "share": 25}, "added_cations_1e14_per_cm2": {"Na": 5.44, "Ta": 1.81}, "method": "Learned potentials made this structure. NEP89 quenched the two films, and PET-MAD relaxed them, and then, with every mass set to 25 u, melted the middle of the stack at 5000 K, held it at 3200 K for 4.5 ps, cooled it to 1400 K in 9 ps and then to 100 K, and relaxed it. r²SCAN at 500 eV (PAW, Γ point, dipole correction) then relaxed it for up to 12 steps, towards 0.12 eV/Å. Atoms tagged 0 stayed where the potentials put them, and those tagged 2 moved as one body. The undoped stacks' and crystalline oxides' values were calculated beforehand in the DFT code, with the same PAW files. A threshold shift is the vacuum step of a blank, which is the same stack with a layer of HfO₂, less this stack's.", "check_against_measurements": "This method missed its check: for six elements, differences between mean shifts were 0.32 V off, where 0.25 was allowed and predicting no change gives 0.44. That supports a large change's direction, and not its size. The other quantities are unchecked. No measured shift was compared for Na.", "limits": "There is no silicon channel, gate metal or fixed charge, and the layer was put at the interface by hand. The potentials have no explicit long-range electrostatics. PET-MAD's energies favour large dipoles more than r²SCAN's do, so it probably exaggerates differences between layers. The slab's free faces can set its gap. The melt's height is fixed by an assumed volume for each oxide, which the added thickness mostly repeats.", "note": "This is one small glass. Its step scatters from glass to glass by 0.6 to 1.2 V, depending on the layer, so only the mean of many is a prediction. A state's shares are as the DFT code divides it among the atoms, and another division would give other shares.", "zero_of_the_shifts": "The blank only adds HfO₂ to HfO₂, which should shift nothing, yet its vacuum step lies 0.26 ± 0.05 V from that of the stack with no layer, for an unknown cause. So the zero of these shifts is unsure by about that much, and those from the blank were mostly more negative than the measured ones.", "threshold_shift_of_all_cells_V": {"mean": -1.334, "standard_error": 0.088, "cells": 127, "mean_from_the_stack_with_no_layer": -1.066}, "r2SCAN": {"vacuum_step_hafnia_less_silica_eV": -2.198, "slab_gap_eV": 2.852, "highest_filled_state_shares": {"O": 0.93, "Si": 0.05, "Hf": 0.0, "Na": 0.02, "Ta": 0.0}, "lowest_empty_state_shares": {"O": 0.39, "Si": 0.0, "Hf": 0.61, "Na": 0.0, "Ta": 0.0}, "threshold_shift_V": 0.613, "largest_force_left_eV_per_angstrom": 0.098, "dopants": {"Na": {"effective_coordination_number": 4.02, "oxygen_bond_angstrom": 2.343, "share_of_its_oxygens_on_Si": 0.73, "share_of_its_oxygens_on_Hf": 0.32}, "Ta": {"effective_coordination_number": 5.56, "oxygen_bond_angstrom": 1.966, "share_of_its_oxygens_on_Si": 0.33, "share_of_its_oxygens_on_Hf": 0.58}}, "Si_O_Si_bridges": 44, "oxygens_on_one_Si": 9, "O_O_bonds": 0}, "structure_from_the_learned_potentials": {"cell_angstrom": [10.5, 10.5, 28.0], "elements": "O O Si O O O O Si O O O Si O O O Si O Si Si O O O O O O O Si O Si Si O O O Si O O Si O Si O Si O O O O Si O O Si O Si O O O O Si O O Si O O Si Si O O Si Si O Si Si O O O Hf O Hf O Hf Hf Hf Hf Hf O O O O O Hf O O O O O O O Hf O Hf O Hf O Hf O O Hf O Hf O Hf O O O Hf O O O O Hf O O O O O Hf O Hf Hf O O O Hf O Hf O O O O Hf O Hf O O O O O O O Na O O Na O Ta Ta Na O Na O Na Na", "tags": "0111011001111001111101001101100101010000011001100000110001111011000011011112221212222212111212112221222111221211112221221212112112111111222221211111111111111111", "positions_angstrom": [[8.967, 6.445, 8.077], [0.522, 3.496, 14.98], [2.86, 2.789, 11.431], [4.446, 7.243, 9.39], [9.405, 0.626, 7.963], [3.987, 6.965, 19.064], [9.24, 4.848, 10.214], [9.169, 3.607, 6.208], [5.308, 5.463, 5.249], [4.368, 3.423, 11.48], [7.2, 8.487, 12.786], [7.131, 7.251, 11.704], [4.114, 9.062, 11.67], [7.286, 8.563, 7.84], [1.901, 3.538, 7.49], [0.651, 3.982, 13.407], [7.292, 0.201, 9.35], [2.033, 4.275, 8.89], [8.942, 0.023, 9.382], [2.675, 9.535, 9.488], [4.008, 9.13, 7.33], [3.507, 4.807, 8.971], [6.119, 5.39, 7.682], [0.86, 5.498, 8.75], [5.68, 0.622, 11.276], [7.169, 3.723, 11.662], [3.455, 10.267, 8.325], [5.673, 5.174, 9.927], [4.291, 0.164, 11.998], [6.698, 5.622, 6.13], [3.082, 10.198, 5.168], [9.671, 3.884, 12.659], [2.336, 0.606, 7.501], [7.726, 9.153, 14.174], [7.866, 4.524, 5.783], [1.873, 3.077, 12.73], [9.377, 0.523, 6.336], [7.292, 7.122, 5.774], [1.704, 3.716, 5.887], [3.676, 7.601, 5.034], [1.979, 0.696, 5.906], [9.539, 0.61, 10.7], [5.516, 6.978, 11.828], [3.804, 6.419, 7.214], [4.608, 0.813, 8.848], [1.729, 6.898, 12.596], [6.183, 2.6, 9.637], [8.884, 2.026, 5.884], [8.414, 7.812, 8.751], [9.402, 3.874, 7.793], [4.685, 5.792, 8.405], [0.396, 0.261, 5.758], [1.916, 3.285, 10.176], [1.189, 5.481, 13.15], [2.661, 4.949, 5.324], [9.754, 5.168, 8.698], [0.123, 4.007, 5.526], [8.069, 6.052, 12.284], [5.797, 3.802, 10.666], [0.473, 7.861, 12.189], [7.63, 7.53, 10.191], [7.172, 8.71, 6.207], [8.552, 4.617, 11.681], [3.086, 1.163, 11.438], [8.358, 9.813, 5.838], [4.127, 9.036, 5.713], [3.829, 6.07, 5.631], [2.122, 2.226, 5.33], [4.242, 7.552, 10.956], [5.956, 1.015, 9.702], [5.762, 9.239, 5.541], [9.49, 8.936, 9.144], [3.977, 2.007, 15.889], [7.549, 3.201, 17.753], [9.402, 2.064, 17.466], [3.977, 9.448, 21.431], [0.475, 5.567, 22.911], [2.224, 1.612, 22.535], [3.971, 8.48, 17.518], [7.472, 4.204, 21.441], [5.676, 5.843, 18.814], [2.225, 6.864, 22.539], [9.215, 5.614, 20.96], [7.477, 8.012, 22.966], [9.213, 0.363, 20.948], [0.475, 8.01, 22.962], [0.414, 10.006, 19.202], [0.474, 4.201, 21.437], [5.737, 7.271, 17.27], [9.25, 7.395, 17.389], [1.64, 2.083, 17.806], [5.728, 8.334, 21.15], [4.128, 1.747, 18.797], [2.224, 5.613, 20.956], [0.52, 7.006, 19.112], [0.594, 8.488, 17.598], [7.472, 2.759, 22.964], [7.474, 9.45, 21.432], [9.221, 3.088, 21.148], [9.263, 5.9, 18.826], [9.224, 8.334, 21.147], [0.474, 9.449, 21.433], [7.469, 0.317, 22.906], [0.446, 4.444, 19.099], [5.857, 0.599, 18.818], [2.278, 9.784, 17.476], [9.22, 1.613, 22.534], [5.723, 3.087, 21.15], [2.386, 0.599, 18.875], [5.726, 5.616, 20.958], [6.307, 1.74, 17.021], [2.254, 7.294, 17.286], [0.437, 3.539, 17.109], [4.204, 9.272, 15.681], [3.976, 0.314, 22.904], [2.226, 3.084, 21.145], [0.475, 2.757, 22.957], [9.085, 0.511, 18.828], [5.722, 0.364, 20.946], [3.975, 8.008, 22.962], [1.275, 0.097, 13.386], [2.225, 8.334, 21.147], [7.485, 4.488, 19.319], [5.726, 6.863, 22.544], [2.324, 4.524, 17.166], [5.235, 0.437, 15.47], [5.723, 1.61, 22.534], [7.49, 8.223, 15.485], [4.098, 9.737, 19.253], [0.467, 0.316, 22.904], [3.931, 3.242, 17.438], [5.716, 4.321, 17.377], [2.262, 5.852, 18.801], [7.499, 1.798, 19.25], [5.96, 9.776, 17.306], [7.48, 9.66, 19.29], [7.472, 5.567, 22.922], [9.224, 6.864, 22.543], [3.972, 2.756, 22.964], [3.975, 4.2, 21.438], [2.222, 0.361, 20.952], [0.488, 8.907, 15.69], [3.975, 5.566, 22.913], [3.925, 4.451, 19.285], [8.882, 9.84, 17.261], [4.43, 0.431, 13.573], [2.877, 6.752, 11.45], [4.504, 8.021, 13.891], [7.452, 6.989, 18.969], [9.251, 9.554, 13.83], [2.165, 7.586, 8.633], [7.022, 0.098, 14.483], [7.484, 8.334, 17.455], [0.632, 9.012, 13.835], [7.913, 1.069, 12.161], [9.085, 4.582, 17.224], [9.326, 0.689, 15.501], [2.252, 7.773, 13.861], [2.446, 1.608, 14.374], [1.139, 10.341, 10.859]]}, "structure_after_r2SCAN": {"cell_angstrom": [10.5, 10.5, 28.0], "elements": "O O Si O O O O Si O O O Si O O O Si O Si Si O O O O O O O Si O Si Si O O O Si O O Si O Si O Si O O O O Si O O Si O Si O O O O Si O O Si O O Si Si O O Si Si O Si Si O O O Hf O Hf O Hf Hf Hf Hf Hf O O O O O Hf O O O O O O O Hf O Hf O Hf O Hf O O Hf O Hf O Hf O O O Hf O O O O Hf O O O O O Hf O Hf Hf O O O Hf O Hf O O O O Hf O Hf O O O O O O O Na O O Na O Ta Ta Na O Na O Na Na", "tags": "0111011001111001111101001101100101010000011001100000110001111011000011011112221212222212111212112221222111221211112221221212112112111111222221211111111111111111", "positions_angstrom": [[8.967, 6.445, 8.077], [0.67, 3.558, 14.85], [2.912, 2.786, 11.349], [4.527, 7.273, 9.347], [9.405, 0.626, 7.963], [4.316, 7.164, 18.846], [9.258, 4.845, 10.214], [9.169, 3.607, 6.208], [5.308, 5.463, 5.249], [4.409, 3.426, 11.444], [7.325, 8.521, 12.679], [7.173, 7.24, 11.676], [4.191, 9.096, 11.628], [7.286, 8.563, 7.84], [1.901, 3.538, 7.49], [0.717, 3.989, 13.268], [7.286, 0.198, 9.268], [2.03, 4.289, 8.875], [8.926, 0.028, 9.369], [2.698, 9.516, 9.489], [4.008, 9.13, 7.33], [3.494, 4.841, 8.998], [6.119, 5.39, 7.682], [0.86, 5.498, 8.75], [5.748, 0.661, 11.217], [7.193, 3.702, 11.635], [3.455, 10.267, 8.325], [5.686, 5.188, 9.93], [4.343, 0.205, 11.9], [6.698, 5.622, 6.13], [3.082, 10.198, 5.168], [9.692, 3.844, 12.622], [2.336, 0.606, 7.501], [7.908, 9.298, 13.963], [7.866, 4.524, 5.783], [1.94, 3.063, 12.656], [9.377, 0.523, 6.336], [7.292, 7.122, 5.774], [1.704, 3.716, 5.887], [3.676, 7.601, 5.034], [1.979, 0.696, 5.906], [9.501, 0.659, 10.677], [5.558, 7.006, 11.824], [3.804, 6.419, 7.214], [4.608, 0.813, 8.848], [1.77, 6.913, 12.466], [6.212, 2.624, 9.568], [8.884, 2.026, 5.884], [8.414, 7.812, 8.751], [9.402, 3.874, 7.793], [4.685, 5.792, 8.405], [0.396, 0.261, 5.758], [1.921, 3.274, 10.138], [1.191, 5.485, 12.934], [2.661, 4.949, 5.324], [9.754, 5.168, 8.698], [0.123, 4.007, 5.526], [8.082, 6.029, 12.29], [5.826, 3.801, 10.622], [0.556, 7.906, 12.034], [7.639, 7.479, 10.164], [7.172, 8.71, 6.207], [8.568, 4.606, 11.662], [3.152, 1.176, 11.29], [8.358, 9.813, 5.838], [4.127, 9.036, 5.713], [3.829, 6.07, 5.631], [2.122, 2.226, 5.33], [4.31, 7.59, 10.902], [5.982, 1.036, 9.639], [5.762, 9.239, 5.541], [9.473, 8.943, 9.167], [4.21, 2.146, 15.712], [7.872, 3.416, 17.505], [9.708, 2.295, 17.244], [4.32, 9.674, 21.181], [0.819, 5.793, 22.661], [2.567, 1.838, 22.284], [4.34, 8.672, 17.32], [7.816, 4.43, 21.191], [6.019, 6.046, 18.571], [2.568, 7.09, 22.289], [9.558, 5.84, 20.709], [7.82, 8.238, 22.716], [9.556, 0.589, 20.698], [0.818, 8.236, 22.712], [0.738, 10.194, 18.933], [0.818, 4.427, 21.186], [6.072, 7.469, 17.069], [9.593, 7.686, 17.2], [1.899, 2.264, 17.635], [6.071, 8.56, 20.9], [4.449, 1.965, 18.558], [2.567, 5.839, 20.706], [0.877, 7.2, 18.868], [0.999, 8.685, 17.357], [7.816, 2.985, 22.714], [7.818, 9.676, 21.181], [9.564, 3.314, 20.897], [9.594, 6.14, 18.587], [9.567, 8.56, 20.897], [0.817, 9.675, 21.182], [7.812, 0.543, 22.655], [0.78, 4.655, 18.891], [6.177, 0.835, 18.574], [2.656, 9.991, 17.228], [9.564, 1.839, 22.283], [6.066, 3.313, 20.9], [2.723, 0.803, 18.633], [6.069, 5.842, 20.707], [6.61, 1.965, 16.775], [2.61, 7.479, 17.034], [0.738, 3.731, 16.926], [4.528, 9.351, 15.441], [4.319, 0.54, 22.654], [2.57, 3.31, 20.894], [0.818, 2.983, 22.706], [9.412, 0.73, 18.559], [6.065, 0.59, 20.696], [4.318, 8.234, 22.711], [1.502, 0.132, 13.108], [2.568, 8.56, 20.897], [7.812, 4.706, 19.072], [6.07, 7.089, 22.294], [2.647, 4.699, 16.922], [5.453, 0.577, 15.235], [6.066, 1.836, 22.284], [7.762, 8.416, 15.315], [4.438, 9.954, 19.038], [0.81, 0.542, 22.654], [4.281, 3.449, 17.186], [6.044, 4.54, 17.124], [2.602, 6.041, 18.55], [7.823, 2.018, 19.002], [6.208, 9.987, 17.088], [7.805, 9.874, 19.048], [7.815, 5.793, 22.671], [9.567, 7.09, 22.293], [4.315, 2.982, 22.713], [4.318, 4.426, 21.188], [2.565, 0.587, 20.701], [0.731, 9.216, 15.503], [4.318, 5.792, 22.663], [4.265, 4.655, 19.038], [9.066, 10.15, 16.974], [4.496, 0.578, 13.453], [2.952, 6.773, 11.367], [4.559, 7.942, 13.796], [7.788, 7.211, 18.754], [9.424, 9.696, 13.61], [2.188, 7.58, 8.616], [7.201, 0.254, 14.217], [7.812, 8.576, 17.25], [0.778, 9.113, 13.628], [7.911, 1.333, 12.048], [9.418, 4.829, 17.006], [9.56, 0.946, 15.192], [2.284, 7.737, 13.77], [2.559, 1.618, 14.329], [1.147, 10.514, 10.676]]}, "run_times": ["melt and quench of 2 cells with the learned potential PET-MAD, 64 runs (160 atoms): 1,994 to 6,026 s each on 4 vCPUs (AMD EPYC, Intel Xeon).", "r²SCAN relaxation, 127 runs (160 atoms): 106 to 1,113 s each on 16 vCPUs (AMD EPYC, Intel Xeon).", "HSE06 single point, 4 runs (160 atoms): 590 to 739 s each on 16 vCPUs (AMD EPYC, Intel Xeon)."]}